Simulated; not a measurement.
{"property": "adsorption energy", "adsorbate": "B(OiPr)3", "adsorbate_name": "triisopropoxyborane", "adsorbate_formula": "C9H21BO3", "surface": "α-cristobalite SiO₂(101) with 4.9 single silanols per nm²", "series": ["Adsorption of compounds of B on α-cristobalite SiO₂(101) with 4.9 single silanols per nm², changing the ligands", "Adsorption of B(OiPr)3 on the metals, nitrides and oxides that meet in selective deposition, changing the surface"], "definition": "The energy of the slab with one adsorbate, less those of the relaxed clean slab and the free adsorbate, so that a negative one means binding. It has no zero-point, thermal or spin–orbit term.", "method": "Plane-wave PAW DFT, with a dipole correction and Gaussian smearing of 0.01 eV, extrapolated to none. r²SCAN+rVV10 relaxed the slabs at a cutoff of 570 eV with the Γ point. rev-vdW-DF2, RPBE-D3, HSE06-D3 and ωB97M-V are self-consistent single points on those structures, at 510 eV (570 for ωB97M-V). D3 is the dftd3 library's, with zero damping for RPBE and Becke–Johnson damping for HSE06. The free adsorbate is in a box, at Γ, relaxed from a conformer that the learned potential OrbMol chose. The DFT code's cutoffs are the middle of a smooth edge, and its single points have its search for lower electronic states. The slab's runs have no spin, and that with the adsorbate was tested for a magnetic state.", "slab": "The slab was cut from the bulk crystal, with two sheets of tetrahedra. Its lowest layers are held at the bulk's places, and their cut bonds are capped with H. Its top was annealed with the learned potential PET-MAD-S 1.6, and r²SCAN+rVV10 then chose among several forms. Its cell has 64 O, 32 Si and 16 H, and one adsorbate on one side, which is 0.61 per nm².", "search": "The learned potential PET-MAD with D3 and another learned potential proposed poses from 240 starts and 48 further moves. DFT took a few steps in 10 trials, and went on to relax 5. The search was for the whole molecule, and didn't look for its reactions, whose products may lie much lower. Starts were put in contact, so a barrier may lie between the gas and a structure here.", "known_errors": "Against 14 measured energies of small molecules on hydroxylated silica, r²SCAN+rVV10 failed our check. It missed them by 0.51 eV on average (95% of their mean), mostly binding too strongly, and changes between like cases by 0.30 eV (326%). The other methods' errors in the energies were 83% in rev-vdW-DF2, 78% in RPBE-D3, 101% in HSE06-D3 and 93% in ωB97M-V. All but one of those cases set a powder against the best site of a small patch of glass, which has deep hollows and strained Si. They leave out additions across a Si–O bond, by a rule made after the first results. On quartz, the one crystal, r²SCAN+rVV10's error was 5%. None of those adsorbates had B. In 76 adsorptions of molecules on silicon and, less often, its oxide and nitride, mostly weak ones, the mean differences from our values corrected to CCSD(T) were 8% (0.05 eV) for r²SCAN+rVV10, 10% for rev-vdW-DF2, 12% for ωB97M-V, 15% for RPBE-D3 and 17% for HSE06-D3. In 70 random cases, two searches that were at least as thorough as this one differed by over 0.05 eV in five (by up to 1.2 eV, or about 50%), and in a sixth only one of them found a minimum with the molecule whole. So a lower structure is missed in a few per cent or more. In 25 cases, 1.3 to 2 times the area moved the energy by 0.02 eV on average (1%), and 0.19 at most. In 27 cases on nine crystalline faces, a slab half as thick again moved it by 0.01 eV on average (1%) and 0.08 at most, but on rutile TiO₂(110) the thickness moved it by up to 0.3 eV (12%).", "adsorption_energy_eV": {"r²SCAN+rVV10": -0.98, "rev-vdW-DF2": -0.84, "RPBE-D3": -0.82, "HSE06-D3": -0.95, "ωB97M-V": -1.0}, "agreement": "The 5 functionals agree on the sign. They span 0.18 eV, or 18% of r²SCAN+rVV10's value.", "log10_of_the_desorption_rate_per_s": {"about": "Only an estimate, which takes the binding energy for the barrier. Its prefactor of 1e16 per second is assumed, and could be off by two or three powers of ten. Each 0.1 eV of error in the energy is about another, and r²SCAN+rVV10 mostly binds too strongly, so the true rate is probably higher, and may lie outside the range. A reaction may come first.", "150 °C": {"r²SCAN+rVV10": 4, "range_over_the_functionals": [4, 6]}, "300 °C": {"r²SCAN+rVV10": 7, "range_over_the_functionals": [7, 9]}}, "in_r²SCAN+rVV10": {"geometry": {"about": "A bond here is a distance within 0.4 Å of the sum of two covalent radii, or 0.3 Å with H.", "binding": "No atom of it is within bonding distance of the surface. It accepts 3 hydrogen bonds.", "hydrogen_bonds_ang": [{"surface O–H···O": 1.76}, {"surface O–H···O": 1.98}, {"surface O–H···O": 2.28}], "height_of_its_lowest_C_over_the_outermost_O_ang": 1.26, "its_most_changed_bonds_free_and_adsorbed_ang": {"C–O": [[1.438, 1.466], [1.438, 1.45], [1.438, 1.447]]}, "largest_move_in_the_slab_but_for_H_ang": {"O": 0.41}, "shortest_distance_to_its_periodic_images_ang": 5.37}, "parts_of_the_energy_eV": {"straining_the_slab": 0.18, "straining_the_adsorbate": 0.09, "between_its_periodic_images_without_the_slab": -0.01, "joining_the_two_in_those_shapes": -1.24}, "rVV10's_term_within_the_whole_eV": -0.5, "bader_charges_e": {"net_on_the_adsorbate's_atoms": 0.06, "at_its_closest_bonds_before_and_after": {"surface H (which had bonds to 1 O)": [0.62, 0.66], "adsorbate O (which had bonds to 1 C and 1 B)": [-1.39, -1.38]}}, "dipole_of_the_free_adsorbate_debye": 0.06, "shift_of_the_vacuum_level_on_adsorption_eV": -0.61, "other_relaxed_structures": [{"binding": "No atom of it is within bonding distance of the surface. It accepts 2 hydrogen bonds.", "energy_from_the_same_zero_eV": -0.98}], "structure": {"about": "In Å, from the slab's nearest atom, with z along the outward normal.", "cell_ang": [[12.857, 0.0, 0.0], [-2.052, 12.692, 0.0], [0.0, 0.0, 32.0]], "adsorbate": ["B 0.54 -2.21 1.58", "C 0.97 -4.30 3.85", "C 1.30 -4.40 2.38", "C 2.54 -5.22 2.11", "O 1.56 -3.07 1.87", "H 1.81 -3.87 4.40", "H 0.77 -5.30 4.26", "H 0.08 -3.69 4.01", "H 0.45 -4.82 1.84", "H 2.40 -6.24 2.48", "H 2.74 -5.28 1.04", "H 3.40 -4.78 2.61", "C -2.18 -0.87 2.35", "C -1.91 -1.89 1.26", "C -3.06 -2.85 1.07", "O -0.75 -2.69 1.60", "H -1.35 -0.18 2.46", "H -3.07 -0.29 2.09", "H -2.37 -1.37 3.30", "H -1.70 -1.38 0.32", "H -3.95 -2.31 0.76", "H -2.83 -3.60 0.30", "H -3.27 -3.38 2.00", "C 2.48 0.75 0.66", "C 2.16 -0.38 1.61", "C 2.12 0.05 3.06", "O 0.84 -0.91 1.26", "H 1.76 1.56 0.75", "H 3.47 1.15 0.89", "H 2.49 0.41 -0.37", "H 2.88 -1.19 1.47", "H 1.38 0.84 3.20", "H 1.87 -0.79 3.71", "H 3.09 0.44 3.36"], "nearest_atoms_of_the_slab": ["H 0.00 0.00 0.00", "H -0.49 -3.45 -0.21", "H -2.77 0.19 -0.71", "H 2.67 -3.00 -0.13", "O -0.60 0.52 -0.57", "O 3.58 -6.35 -0.94", "H 4.47 -6.11 -0.64", "O 3.49 -2.69 -0.51", "O 2.23 -1.27 -2.39", "O -0.07 -3.11 -1.01", "O 1.08 2.09 -1.98", "O -4.33 -4.31 -1.97", "O -3.70 0.13 -0.99", "O 3.60 2.22 -2.68", "Si 3.58 -2.08 -2.00", "O 4.83 -1.06 -1.97", "Si -0.20 1.10 -2.03", "O -3.14 -1.98 -2.53", "Si -3.29 -3.54 -2.94", "O -1.83 -4.19 -2.77", "O 5.36 3.31 -0.99", "Si 2.13 2.84 -2.95", "Si -3.95 -0.58 -2.44", "O 0.04 -0.08 -3.13", "Si -0.29 -3.79 -2.46", "Si 1.05 -1.29 -3.50", "H 6.27 3.29 -0.66"]}}, "orbital_levels_from_the_vacuum_eV": {"about": "A thin slab's edges differ from a thick crystal's, and may be those of either face. An empty level within 1.2 eV of the vacuum is left out.", "r²SCAN+rVV10": {"clean_slab_over_the_whole_zone": {"highest_filled": -8.31, "lowest_empty": -1.59}, "free_adsorbate": {"highest_filled": -6.68}, "with_the_adsorbate_on_the_mesh": {"highest_filled": -7.04, "shares_of_those_on_the_adsorbate": [0.96]}}, "HSE06": {"clean_slab_over_the_whole_zone": {"highest_filled": -9.17, "lowest_empty": -1.4}, "free_adsorbate": {"highest_filled": -7.51}, "with_the_adsorbate_on_the_mesh": {"highest_filled": -7.84, "shares_of_those_on_the_adsorbate": [0.97]}}}, "runs_below": "They are those on the slab with its adsorbate, and any that ran out of memory. The references' had like inputs, and are left out with their warnings. The first steps were stopped after six on purpose, which the DFT code can call a failure.", "run_times": ["relaxations with a learned potential, and not DFT (146 atoms): 50 s on one shared H100.", "search for poses with the learned potential PET-MAD-S 1.6.0 and D3 (146 atoms): 1,908 s on 16 vCPUs (AMD EPYC).", "r²SCAN+rVV10 first steps from several poses in the DFT code, 3 runs (146 atoms): 231 to 603 s each on 8 vCPUs (AMD EPYC).", "r²SCAN+rVV10 relaxation, 5 runs (146 atoms): 81 to 409 s each on 8 vCPUs (AMD EPYC, Intel Xeon).", "run in the DFT code that needed more memory, 2 runs: 96 to 100 s each on 8 vCPUs (AMD EPYC).", "r²SCAN+rVV10 single point, 2 runs (146 atoms): 138 to 162 s each on 16 vCPUs (AMD EPYC, Intel Xeon).", "rev-vdW-DF2 and RPBE single points (146 atoms): 59 s on 8 vCPUs (AMD EPYC).", "HSE06 single point (146 atoms): 22 s on one H200.", "ωB97M-V single point (146 atoms): 31 s on one H200."]}